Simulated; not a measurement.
{"formula": "Y2Rh5Al2Sn", "space_group": "P4/mbm", "property": "plasma frequency and Fermi velocity", "method": {"name": "r²SCAN", "program": "The DFT code and BoltzTraP2 26.3.1", "known_error": "In our tests on 28 metals, its plasma frequencies missed the measured ones by 13% in the median and were mostly too high, most of all in the magnets Fe and FeSn, at 1.7 and 2.6 times the measured."}, "notes": ["BoltzTraP2 interpolated the bands from 175 irreducible k-points. The sums over the Fermi surface are at 300 K, without spin–orbit coupling. The plasma frequency is Drude's, unscreened. All electrons are taken to have one mean free path λ, which isn't calculated. Correlations that make electrons heavier are left out."], "caution": "Some of these results are doubtful; see the notes after them.", "structure": {"cell": {"a": 9.859, "c": 3.497}, "sites": [["Y", "4g", 0.1758, 0.6758, 0], ["Rh", "2c", 0, 0.5, 0.5], ["Rh", "8j", 0.0684, 0.2094, 0.5], ["Al", "4g", 0.3785, 0.8785, 0], ["Sn", "2a", 0, 0, 0]], "relaxed_in": "r²SCAN", "starting_structure": "a calculated one from the Alexandria database"}, "values": {"plasma_frequency_eV": 2.63, "rms_fermi_velocity_1e5_m_per_s": 5.56, "resistivity_times_mean_free_path_1e-16_ohm_m2": 41.3, "lowest_plasma_frequency_eV": 1.2, "highest_plasma_frequency_eV": 4.22, "resistivity_times_mean_free_path_along_best_axis_1e-16_ohm_m2": 16.6, "resistivity_times_mean_free_path_along_worst_axis_1e-16_ohm_m2": 160}, "ground_state": {"method": "r²SCAN", "program": "dft", "energy_above_hull_meV_per_atom": 65, "magnetic_order": "none"}, "notes_on_the_results": {"notes": ["The plasma frequency is 1.20 eV in the ab plane and 4.22 along c, with a root mean square of 2.63. On their own k-mesh, these sums have 0.15 states per eV and atom at the Fermi level.", "The resistivity times λ is 160 × 10⁻¹⁶ Ω m² in the ab plane and 16.6 along c, with a harmonic mean of 41.3.", "Its free electrons move almost only along one direction. Such a metal often opens a gap by a Peierls distortion, which needs a larger cell or less symmetry than the relaxation allows."]}, "run_times": {"this_property": ["r²SCAN single point with band energies, 5 runs (20 atoms, 126 k-points): from 19 s (bands at 36 k-points) to 1.7 min (bands at 320 k-points) on 16 vCPUs (Intel Xeon), summing to 3.7 min.", "BoltzTraP2, band interpolation and Boltzmann transport, 3 runs (20 atoms, 11 bands): from 3 s (36 irreducible k-points) to 4 s (175 irreducible k-points) on 4 vCPUs (Intel Xeon), summing to 10 s.", "Together these used 60 vCPU-minutes."]}}